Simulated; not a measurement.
{"material": "amorphous Al₈₀B₂₀ oxynitride with 24% N", "nominal_atomic_percent": {"Al": 34.2, "B": 8.55, "N": 13.74, "O": 43.51}, "how_its_cells_were_made": "The learned potential PET-MAD-S 1.6 cooled 6 melts of about 101 atoms (starting temperature 3500 to 4200 K) at 96 to 120 K/ps, with its pressure corrected to DFT's, to 45% of their starting temperature, and then to 300 K in a few ps. VASP, in r²SCAN+rVV10 without spin, then relaxed each glass's atoms and volume at 0 K. Springs kept the hot anions from pairing. So fast a quench leaves more disorder than a real glass has, and the composition may really crystallise or unmix.", "caution": "Some of these results are doubtful; see the notes after them.", "cells": 6, "density": {"method": "The volume that VASP's r²SCAN+rVV10 gave after the learned potential's quench.", "known_error": "It was 4% from the measured density (root mean square) in 45 oxide glasses and dense films.", "g_per_cm3": 2.85}, "thermal_conductivity": {"method": "Calculated by the harmonic theory of Allen and Feldman, in r²SCAN+rVV10 without spin, by our plane-wave PAW DFT code. That relaxed each cell's atoms again at its volume, to 0.003 eV/Å, and found its force constants by perturbation theory, at 500 eV and Γ. They were interpolated to 4×4×4 wavevectors, with the long-ranged forces of the Born charges. A mode's diffusivity sums its couplings to the others by the heat flux, and we gave that sum's delta function a Gaussian's standard deviation of 1.6 to 1.7 meV, which is four spacings of the lower half of the modes. The modes have Bose–Einstein statistics, and the structure is frozen at every temperature. Anharmonicity, the long free paths of sound waves, any electrons' heat and a film's interfaces are left out.", "known_error": "It usually reads low, and it failed its check on films. For about 55 bulk oxide glasses at room temperature, it gave a median 0.8 of the measured value, and 0.65 to 1.1 for eight in ten. About a quarter of those were measured as diffusivities, which we multiplied by our own heat capacities. For 19 oxide and nitride films the median was 0.8 too, but that range was 0.5 to 1.6, and it predicted the changes between one laboratory's films no better than assuming none. In–Zn and In–Ga–Zn oxides read 0.45 to 0.75, and no oxide of Hf or Zr could be checked. Other temperatures are nearly unchecked, and the cold values can be much lower still, as Si₃N₄'s was at 100 K.", "numerical_tests": "In tests on three to fourteen oxide cells each, other k-points, a higher cutoff or HSE06 moved the value at 300 K by under 2%. Twice the atoms moved Al₂O₃'s by 2%, and SiO₂'s by −1 ± 8%. VASP's force constants, with our own sum, agreed within 3% in two cells.", "cautions": ["Some of these results are doubtful; see the notes after them."], "at_300_k_w_per_m_k": 1.3, "its_standard_error_over_the_cells": 0.02, "by_cell_at_300_k_w_per_m_k": {"1": 1.35, "2": 1.22, "3": 1.36, "4": 1.28, "5": 1.31, "6": 1.26}, "thermal_diffusivity_at_300_k_mm2_per_s": 0.574, "by_temperature_w_per_m_k": {"100 K": 0.51, "150 K": 0.801, "200 K": 1.02, "250 K": 1.18, "300 K": 1.3, "400 K": 1.45, "500 K": 1.54, "600 K": 1.59}, "notes_on_the_results": {"cautions": ["In cell 5, halving or doubling the Gaussian changes the value at 100 K by 10%."]}}, "minimum_thermal_conductivity": {"method": "Cahill and Pohl's formula, for comparison, with the speeds of sound from Voigt's averages of VASP's r²SCAN+rVV10 elastic constants. For those a learned potential proposed how the ions follow a strain.", "known_error": "For about 75 oxides and nitrides, the value at 300 K was a median 1.0 times the measured one, and 0.7 to 1.6 for eight in ten. Such cells' Young's moduli average about a fifth under the measured ones, so the speeds are probably a tenth low.", "longitudinal_and_transverse_speeds_km_per_s": [8.07, 4.42], "at_300_k_w_per_m_k": 1.4, "at_high_temperature_w_per_m_k": 1.9}, "thermodynamics": {"method": "Our harmonic sums over the same r²SCAN+rVV10 modes of our DFT code, at constant volume.", "known_error": "They weren't checked against measurements. They leave out anharmonicity, expansion, the glass transition and the configurational entropy.", "heat_capacity_j_per_g_k": {"100 K": 0.225, "150 K": 0.397, "200 K": 0.553, "250 K": 0.685, "300 K": 0.793, "400 K": 0.948, "500 K": 1.05, "600 K": 1.11}, "vibrational_entropy_at_300_k_j_per_k_and_mole_of_atoms": 12.3, "zero_point_energy_mev_per_atom": 101.0}, "vibrations": {"method": "Our sums over the same harmonic r²SCAN+rVV10 modes and Allen–Feldman diffusivities of our DFT code, with the cells pooled. A participation ratio is 1 where all atoms share a mode's energy equally.", "known_error": "They weren't checked against measurements. In four cells of various glasses, VASP's wavenumbers agreed within about 5 cm⁻¹ (root mean square). So small a cell describes the lowest band poorly, and overstates a localised mode's participation ratio.", "columns": ["per cent of the modes", "their mean diffusivity in mm²/s", "per cent of the conductivity at 300 K", "their mean participation ratio at Γ", "per cent of the infrared intensity at Γ, by the Born charges of every cell"], "by_wavenumber_per_cm": {"0 to 100": [2.2, 1.389, 8.8, 0.29, 0.3], "100 to 200": [9.9, 0.786, 21.5, 0.46, 1.5], "200 to 300": [13.4, 0.698, 23.9, 0.48, 2.9], "300 to 400": [13.3, 0.622, 19.1, 0.46, 5.8], "400 to 500": [10.6, 0.521, 11.0, 0.45, 7.1], "500 to 600": [10.9, 0.391, 7.1, 0.4, 11.2], "600 to 700": [11.1, 0.275, 4.2, 0.35, 17.2], "700 to 800": [9.7, 0.228, 2.4, 0.27, 17.0], "800 to 900": [7.2, 0.236, 1.5, 0.21, 9.7], "900 to 1000": [4.4, 0.14, 0.4, 0.1, 4.7], "1000 to 1100": [2.0, 0.076, 0.1, 0.06, 3.1], "1100 to 1200": [1.4, 0.051, 0.0, 0.05, 3.6], "1200 to 1300": [1.2, 0.089, 0.0, 0.04, 4.7], "1300 to 1400": [1.3, 0.105, 0.0, 0.04, 4.8], "1400 to 1500": [0.8, 0.08, 0.0, 0.03, 3.6], "1500 to 1600": [0.3, 0.037, 0.0, 0.02, 1.7], "1700 to 1800": [0.1, 0.045, 0.0, 0.02, 0.4], "1800 to 1900": [0.1, 0.06, 0.0, 0.02, 0.8]}}, "dielectric_response": {"method": "Perturbation theory in r²SCAN+rVV10 by our DFT code, on a shifted 2×2×2 mesh, with the ions' part from the harmonic modes at Γ. One soft mode can dominate that part in a cell, so these are medians over every cell.", "known_error": "These weren't themselves checked against measurements. In 356 oxide cells both constants were a median 2% above those of a method in VASP, whose static constant erred by about 25% against measured oxides. That one was 1.6 to 1.8 times too high for five of nine films with much La or Zr, and only 0.4 to 0.6 of the four highest measured constants, those of Nb₂O₅, SrTa₂O₆, LaLuO₃ and a bismuth borate.", "electronic_dielectric_constant": 2.98, "static_dielectric_constant": 7.76, "mean_born_charges_e": {"Al": 2.71, "B": 1.98, "N": -2.1, "O": -1.86}}, "notes_on_the_results": {"caution": ["In these cells, as last relaxed in r²SCAN+rVV10 by our DFT code, boron has only two neighbours within 2 Å at 3 of 52 sites. The learned potential's fast quench often leaves such atoms, which a real glass needn't have. In r²SCAN+rVV10, cells with them typically have a harmonic mode at 1,800 to 2,100 cm⁻¹, which cells without them lack."]}, "run_times": ["r²SCAN+rVV10 relaxation, perturbation theory with a field and Allen–Feldman sums in our DFT code, 6 runs (96 to 103 atoms): 302 to 358 s each on 16 vCPUs (AMD EPYC)."]}